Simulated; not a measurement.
{"formula": "BaCa2Si3O9", "space_group": "P-1", "property": "point defect", "of": {"defect": "N on O's site", "site": ["O", "2i", 0.138, 0.8618, 0.3548]}, "method": {"name": "DD-RSH-CAM supercell at one k-point, with the atoms held where r²SCAN left them after a search in PBEsol, and corrected for its size", "program": "VASP 6.6.1, with our DFT code for the band gap and the permittivities, and pydefect 0.10.1 for the correction", "known_error": "Four deep acceptors' levels were 0.4 to 1.2 eV deeper than measured."}, "notes": ["Only the nearest neighbours are listed, so longer bonds may be left out.", "In our tests on nine oxides of Zn, Cd or main-group metals, DD-RSH-CAM's gap was always wider than the measured one, by 0.7 eV on average. So this gap may be too wide, and levels may lie nearer one edge or both than is given.", "The remaining notes are on the crystal's structure and ground state.", "The gap in r²SCAN is typically 20 to 30% too narrow, by our tests."], "caution": "Some of these results are doubtful; see the notes after them.", "structure": {"cell": {"a": 6.693, "b": 6.759, "c": 9.622, "alpha": 88.28, "beta": 69.79, "gamma": 77.73}, "sites": [["Ba", "2i", 0.1691, 0.4515, 0.1514], ["Ca", "2i", 0.2261, 0.9379, 0.8277], ["Ca", "2i", 0.2749, 0.2208, 0.4891], ["Si", "2i", 0.2306, 0.7351, 0.4809], ["Si", "2i", 0.2917, 0.9413, 0.1951], ["Si", "2i", 0.3766, 0.4036, 0.7764], ["O", "2i", 0.0385, 0.6407, 0.5866], ["O", "2i", 0.138, 0.8618, 0.3548], ["O", "2i", 0.1534, 0.0087, 0.0892], ["O", "2i", 0.2275, 0.601, 0.8755], ["O", "2i", 0.2337, 0.2669, 0.7366], ["O", "2i", 0.337, 0.8729, 0.5557], ["O", "2i", 0.4001, 0.1134, 0.2328], ["O", "2i", 0.4252, 0.5454, 0.3722], ["O", "2i", 0.4826, 0.7298, 0.1242]], "relaxed_in": "r²SCAN", "starting_structure": "a measured one from the Crystallography Open Database"}, "values": {"host_band_gap_eV": 8.7, "stable_charges": null, "transition_levels": [{"charges": "+2/0", "above_valence_band_eV": null, "below_conduction_band_eV": null}, {"charges": "0/-1", "above_valence_band_eV": 3.76, "below_conduction_band_eV": 4.93}]}, "ground_state": {"method": "r²SCAN", "program": "our DFT code", "energy_above_hull_meV_per_atom": 0, "magnetic_order": "none"}, "notes_on_the_results": {"notes": ["Charges from +3 to −1 were calculated, in a supercell of 90 atoms whose images lie 10.5 Å apart. There, at one mean-value k-point, away from Γ, VASP relaxed 18 defect structures with PBEsol, and then, with r²SCAN, the best at each charge that the defect held. A relaxation stops, often at its first step in the second functional, once it is predicted to gain under 4 meV more in the first or 8 meV in the second, and that gain is counted. One that runs out of steps may have up to 50 meV left. The size correction (after Kumagai and Oba) uses a static permittivity of 8.8 to 12.1 by axis. Of three sites it is on the one that is lowest at a charge of −1, by 1.05 and 1.17 eV in PBEsol. Its other charges were started only there, and on another site its levels may differ. Of the nine sites that O has, only three were calculated.", "VASP then ran DD-RSH-CAM on five of the defect's structures and on the perfect cell, with the atoms held. Those are the states that were stable in r²SCAN or might become so, and the hybrid hasn't tested any other charge. The valence-band top is the perfect cell's highest level, moved by r²SCAN's step from its k-point to the true top, and the gap of 8.7 eV is DD-RSH-CAM's by our DFT code. DD-RSH-CAM's share of exact exchange falls from 100% at short range to 35% at long range, which is the inverse of the crystal's electronic permittivity, and is half way between at 0.3 Å.", "The study in r²SCAN has these doubts. The closed shell at a charge of +1 came out unstable beside a stable open one, from whose structure it wasn't started. So a lower form or spin of it may have been missed, and its energy and levels aren't settled. The hybrid ran only on its structures, so a level beside a charge of +1 isn't settled here either.", "As the Fermi level rises through the gap, the defect's charge seems to go from +2 to 0, then −1. (+2/0) isn't settled, and came out 2.46 eV above the valence-band top and 6.24 eV below the conduction-band bottom. It takes more than one electron at once, but there the charge +1 lies 0.09 eV higher, so near that a negative U isn't shown. (0/−1) lies 3.76 eV above the valence-band top and 4.93 eV below the conduction-band bottom.", "Counting from the valence-band top, the study from r²SCAN's energies, in HSE06's gap of 6.5 eV, has (+2/0) at 0.85 eV; (0/−1) at 2.11 eV. That puts (+2/0) 5.66 eV and (0/−1) 4.40 eV below HSE06's conduction-band bottom. Not all of that study's levels are settled.", "At a charge of −1, it has 2 Si at 1.69 Å and 1 Ca at 2.53 Å, where O had 2 Si at 1.68 Å. At a charge of 0, with one unpaired electron and 80% of the atoms' spin on one N, it has 2 Si at 1.75 Å, where O had 2 Si at 1.68 Å. At a charge of +2, with one unpaired electron and 63% of the atoms' spin on one N, it has 1 O at 1.37 Å and 2 Si at 1.79 to 1.85 Å, where O had 2 Si at 1.68 Å, and lies 0.7 Å off the site, and one Si atom has moved 1.0 Å off its site.", "At a charge of +3, DD-RSH-CAM leaves a force of 4.4 eV/Å, net of any in the perfect cell, on an atom of a localised state that misses being stable by 0.19 eV, so that state might gain up to some tenths of an eV by relaxing."]}, "run_times": {"this_property": ["Our DFT code, r²SCAN DFPT permittivity and Born charges with their ground state (30 atoms, 24 k-points, further k-points of its own for the field's response): 29 s on 16 vCPUs (AMD EPYC).", "Our DFT code, RPA@r²SCAN dielectric matrix at one q-point with its ground state (30 atoms, 2 k-points, 1,663 empty bands, 150 eV screening cutoff): 67 s on 16 vCPUs (AMD EPYC).", "Our DFT code, DD-RSH-CAM single point (30 atoms, 18 k-points): 1.8 min on 16 vCPUs (AMD EPYC).", "Our DFT code, DD-RSH-CAM's screened stand-in single point with band energies (30 atoms, 18 k-points, bands at 3 k-points): 3.8 min on 16 vCPUs (AMD EPYC).", "Our DFT code, r²SCAN single point (30 atoms, 24 k-points): 13 s on 4 vCPUs (AMD EPYC).", "Our DFT code, HSE06 single point with band energies (30 atoms, 18 k-points, bands at 3 k-points): 3.0 min on 16 vCPUs (AMD EPYC).", "Our DFT code, r²SCAN single point with band energies (30 atoms, 60 k-points, bands at 4 k-points): 13 s on 16 vCPUs (AMD EPYC).", "Our DFT code, r²SCAN DFPT Γ-point phonons, permittivity and Born charges with their ground state (30 atoms, 24 k-points, further k-points of its own for the field's response): 80 s on 16 vCPUs (AMD EPYC).", "pydefect, finite-size charge corrections, 23 runs: 2 to 3 s each on 4 vCPUs (AMD EPYC), summing to 57 s.", "Its runs, timed or not, include those on the perfect crystal, and the semilocal search for the defect's structures."]}}